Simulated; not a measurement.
{"formula": "CaSiN2", "space_group": "Pbca", "property": "the gap in a hybrid that is tuned to an exact condition in this crystal", "method": {"name": "an optimally tuned hybrid, starting from the crystal as relaxed in r²SCAN", "program": "Our DFT code; Quantum ESPRESSO 7.5 and the patched development version 8.0dev_s227 for the tuning; Wannier90 4.0.3", "run_in": "an optimally tuned hybrid", "in_general": "It is a PBE-based variant of Wing et al.'s hybrid (arXiv:2012.03278). Exact exchange has a share 1/ε∞ at long range. At short range it is tuned until removing an electron from a valence Wannier function costs its level's depth. Elements beyond Ni bring spin–orbit coupling. On 16 simple solids' measured cells, ours missed measured gaps by 0.13 eV on average, 0.4 at worst, allowing for omitted zero-point motion. Quantum ESPRESSO gives the energies, Wannier90 the function, pydefect the images' term and our DFT code the bands. Our own scripts find the share and the function's level and spread, and take spin–orbit coupling and off-mesh edges from a simpler hybrid.", "caveats": ["With r²SCAN's permittivity in place of a hybrid's, this version's gaps lay 0.1 eV under the published method's on average in 16 solids, and 0.3 eV under at most."]}, "notes": ["The crystal as relaxed in r²SCAN was calculated, with no atom moved, in a hybrid based on PBE whose share of exact exchange changes smoothly with the distance between electrons, from one value to another, and is half-way at 1.3 Å. That distance, set by a range parameter of 0.2 per bohr, is held fixed. Quantum ESPRESSO and Wannier90 tuned the share, and our DFT code gave the bands.", "The share at short range was tuned on a Wannier function of the topmost isolated valence bands (6 per formula unit), the one whose mean level was highest in a first trial. Its centre is at N, and its spread is 1.59 Å²."], "values": {"band_gap_by_the_optimally_tuned_hybrid_in_eV": 5.34, "excess_of_the_least_direct_gap_over_the_band_gap_by_the_optimally_tuned_hybrid_in_eV": 0, "tuned_share_of_exact_exchange_at_short_range_in_%": 25.5, "spread_of_the_Wannier_function_that_it's_tuned_on_in_Å²": 1.59}, "structure": {"cell": {"a": 5.121, "b": 10.196, "c": 14.788}, "sites": [["Ca", "8c", 0.1521, 0.2257, 0.1875], ["Ca", "8c", 0.241, 0.509, 0.5651], ["Si", "8c", 0.1837, 0.23, 0.4373], ["Si", "8c", 0.2272, 0.5163, 0.812], ["N", "8c", 0.0949, 0.5232, 0.2156], ["N", "8c", 0.1486, 0.7231, 0.0354], ["N", "8c", 0.1953, 0.5732, 0.4091], ["N", "8c", 0.2234, 0.1799, 0.8382]], "relaxed_in": "r²SCAN", "starting_structure": "a measured one from the Crystallography Open Database"}, "notes_on_the_results": {"notes": ["At long range the share is 21.6%, the inverse of the electronic permittivity, which by perturbation theory in r²SCAN is 4.62, the mean of the principal values 4.59, 4.60 and 4.67.", "In exact theory, taking an electron out of the highest filled level costs just that level's depth. A solid's bands are too spread out to show whether a hybrid obeys this, so it is asked of the function. In a cell of 128 atoms, with 0.37 eV added for the hole's periodic images, taking the electron out cost 0.01 eV more than the depth at a share of 25%, and 0.10 eV less than the depth at a share of 29%. A straight line through those gives the tuned share, 25.5%. An error of a tenth in the images' term would move that by 1.3 points.", "Band gap in the tuned hybrid, without spin–orbit coupling: 5.34 eV, direct, at Γ."]}, "run_times": {"this_calculation": ["Our DFT code, r²SCAN DFPT permittivity and Born charges with their ground state (64 atoms, 16 k-points, further k-points of its own for the field's response): 49 s on 16 vCPUs (AMD EPYC).", "pydefect, image-charge correction: 2 s on 4 vCPUs (AMD EPYC).", "Our DFT code, PBE-based global hybrid single point with band energies (64 atoms, 8 k-points, bands at 5 k-points): 2.8 min on 32 vCPUs (AMD EPYC).", "Our DFT code, range-separated hybrid single point (64 atoms, 8 k-points): 1.7 min on 32 vCPUs (AMD EPYC)."]}}